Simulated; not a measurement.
{"series": "Reduction of W(V) with 2 × chloride, at a net charge of q, to W(IV), with no proton", "what_changes": "the net charge q, by protons", "about": "These values are gathered from the members' own records, and the series may have further members that aren't given here. A pair of members is compared in the methods that have both. The methods disagree on it if two put it in opposite orders, each by more than any stated margin, and it's otherwise too close to tell if one is within that margin. Signs are counted likewise. A percentage is null where the mean size is within the margin. Agreement between methods doesn't show that they're right.", "quantities": [{"quantity": "standard potential against the hydrogen electrode, in V, with 12 outer waters", "methods_and_checks": ["Single points in def2-TZVPD and SMD water, with any CCSD(T) in a local approximation (DLPNO) and near its basis limit, on B3LYP-D4's structures and vibrations of the lowest forms that a learned potential proposed, at 25 °C. Any CCSD(T) has ωB97M-V's outer waters. All methods share their arrangements, which scatter by about 6 kJ/mol a solute, so small differences between members may be chance. Against 76 potentials that were measured, or follow from measured constants, ωB97M-V's values with 12 outer waters were 0.20 V off on average (34% of their mean size), with a mean error of +0.12. The other methods' average misses were: PBE0-D3(BJ) 0.19, r²SCAN-D4 0.31, CCSD(T) 0.08 (on 12). Between like-charged cases that differ only in the ion or the ligand, the 104 changes were off by 35% of their measured mean size, and 96% of the 83 of 0.2 V or more had the right sign. Within one oxidation state, the 46 changes were off by 14% of their measured mean size, and 100% of the 35 of 0.2 V or more had the right sign. The check of ωB97M-V, whose marks were 0.3 V, 50% and 85%, was passed."], "members": [{"member": "q = 0", "note": "[WOCl₂(OH)(H₂O)₂] + e⁻ ⇌ [WCl₂(OH)₃(H₂O)]⁻.", "ωB97M-V": -0.72, "PBE0-D3(BJ)": -0.8, "r²SCAN-D4": -0.96}, {"member": "q = −1", "note": "[WOCl₂(OH)₂(H₂O)]⁻ + e⁻ ⇌ [WCl₂(OH)₄]²⁻.", "ωB97M-V": -0.77, "PBE0-D3(BJ)": -0.84, "r²SCAN-D4": -1.03}], "agreement": {"margin": 0.05, "all methods": {"on_each_member's_sign": {"agree": 2, "disagree": 0}, "on_each_pair's_order": {"agree": 0, "disagree": 0, "too_close_to_tell": 1}}, "PBE0-D3(BJ) against ωB97M-V": {"on_each_member's_sign": {"agree": 2, "disagree": 0}, "on_each_pair's_order": {"agree": 0, "disagree": 0, "too_close_to_tell": 1}, "mean_difference": -0.075, "mean_absolute_difference_as_percent_of_the_mean_size": 10.1, "mean_absolute_difference_in_changes_between_members_as_percent_of_their_mean_size": 20.0}, "r²SCAN-D4 against ωB97M-V": {"on_each_member's_sign": {"agree": 2, "disagree": 0}, "on_each_pair's_order": {"agree": 0, "disagree": 0, "too_close_to_tell": 1}, "mean_difference": -0.25, "mean_absolute_difference_as_percent_of_the_mean_size": 33.6, "mean_absolute_difference_in_changes_between_members_as_percent_of_their_mean_size": 40.0}}}, {"quantity": "standard potential against the hydrogen electrode, in V, with no outer waters", "methods_and_checks": ["Single points in def2-TZVPD and SMD water, with any CCSD(T) in a local approximation (DLPNO) and near its basis limit, on B3LYP-D4's structures and vibrations of the lowest forms that a learned potential proposed, at 25 °C. Each species' form was chosen by ωB97M-V, allowing for outer waters, and so needn't be its lowest without them, or in another method. Against 76 potentials that were measured, or follow from measured constants, ωB97M-V's values with no outer waters were 0.47 V off on average (83% of their mean size), with a mean error of +0.43. The other methods' average misses were: PBE0-D3(BJ) 0.36, r²SCAN-D4 0.27, LC-ωPBE-D3(BJ) 0.44, CCSD(T) 0.29 (on 12). Between like-charged cases that differ only in the ion or the ligand, the 104 changes were off by 29% of their measured mean size, and 99% of the 83 of 0.2 V or more had the right sign. Within one oxidation state, the 46 changes were off by 18% of their measured mean size, and 100% of the 35 of 0.2 V or more had the right sign. The check of ωB97M-V, whose marks were 0.3 V, 50% and 85%, was missed."], "members": [{"member": "q = 0", "note": "[WOCl₂(OH)(H₂O)₂] + e⁻ ⇌ [WCl₂(OH)₃(H₂O)]⁻.", "ωB97M-V": -0.49, "PBE0-D3(BJ)": -0.71, "r²SCAN-D4": -0.85, "LC-ωPBE-D3(BJ)": -0.6}, {"member": "q = −1", "note": "[WOCl₂(OH)₂(H₂O)]⁻ + e⁻ ⇌ [WCl₂(OH)₄]²⁻.", "ωB97M-V": -1.1, "PBE0-D3(BJ)": -1.36, "r²SCAN-D4": -1.51, "LC-ωPBE-D3(BJ)": -1.21}], "agreement": {"margin": 0.05, "all methods": {"on_each_member's_sign": {"agree": 2, "disagree": 0}, "on_each_pair's_order": {"agree": 1, "disagree": 0}}, "PBE0-D3(BJ) against ωB97M-V": {"on_each_member's_sign": {"agree": 2, "disagree": 0}, "on_each_pair's_order": {"agree": 1, "disagree": 0}, "mean_difference": -0.24, "mean_absolute_difference_as_percent_of_the_mean_size": 30.2, "mean_absolute_difference_in_changes_between_members_as_percent_of_their_mean_size": 6.6}, "r²SCAN-D4 against ωB97M-V": {"on_each_member's_sign": {"agree": 2, "disagree": 0}, "on_each_pair's_order": {"agree": 1, "disagree": 0}, "mean_difference": -0.385, "mean_absolute_difference_as_percent_of_the_mean_size": 48.4, "mean_absolute_difference_in_changes_between_members_as_percent_of_their_mean_size": 8.2}, "LC-ωPBE-D3(BJ) against ωB97M-V": {"on_each_member's_sign": {"agree": 2, "disagree": 0}, "on_each_pair's_order": {"agree": 1, "disagree": 0}, "mean_difference": -0.11, "mean_absolute_difference_as_percent_of_the_mean_size": 13.8, "mean_absolute_difference_in_changes_between_members_as_percent_of_their_mean_size": 0.0}}}]}